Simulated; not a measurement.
{"formula": "Ba2VF8", "space_group": "C2/m", "property": "effective masses", "method": {"name": "r²SCAN+U without spin–orbit coupling or phonons, as the bare bands' conductivity masses, averaged over each edge's carriers at 300 K", "program": "The DFT code and BoltzTraP2 26.3.1"}, "notes": ["A carrier's mass is the harmonic mean over directions.", "The distance to the next band is the least at one k-point, among the states within 0.1 eV of the edge.", "A density-of-states mass is that of one band with both spins which would hold as many carriers.", "The moments are held in their order, which a real crystal may have lost at 300 K. Another order, even of nearly the same energy, can halve or double a heavy mass.", "Values are capped at 50 mₑ. A heavier mass is only rough, and the interpolation's noise can make it far too light.", "These masses can depend strongly on the U, and with the same U two codes differed by a quarter in one of our tests. Real carriers in such a crystal may hop as small polarons, which are left out.", "Coordinates of k are in the reciprocal axes of the conventional cell.", "The remaining notes are on the crystal's structure and ground state.", "In our tests on five chlorides and bromides, the gap in r²SCAN with a U was up to 1.5 eV too narrow. We have tested no fluoride, whose gap may be several eV too narrow.", "r²SCAN+U can choose the wrong magnetic order, or give one to a crystal that really has none.", "A U can give moments to a compound with one d electron that really has none, as it does the metal SrVO₃, and VO₂, whose ions really pair."], "caution": "Some of these results are doubtful; see the notes after them.", "structure": {"cell": {"a": 6.351, "b": 14.874, "c": 4.702, "beta": 130.08}, "sites": [["Ba", "4g", 0, 0.3384, 0], ["V", "2a", 0, 0, 0], ["F", "4h", 0, 0.2401, 0.5], ["F", "4i", 0.2278, 0, 0.8776], ["F", "8j", 0.2219, 0.0884, 0.3362]], "relaxed_in": "r²SCAN+U (U = 1 eV on V)", "starting_structure": "a calculated one from the Alexandria database"}, "values": {"electron_mass_mₑ": 22, "electron_masses_by_direction_mₑ": {"at 5° from the normal to the bc plane": 8.6, "at 5° from c": "over 50", "along b": "over 50"}, "electron_density_of_states_mass_mₑ": 10, "effective_density_of_conduction_states_at_300_K_per_cm3": 8.5e+20, "conduction_bottom_at": "zone-boundary point k = (0, 1, 0)", "distance_to_the_next_conduction_band_of_its_spin_eV": 0.0, "distance_to_the_conduction_bottom_of_the_other_spin_eV": 0.74, "hole_mass_mₑ": 14, "hole_masses_by_direction_mₑ": {"at 8° from the normal to the ab plane": 8.6, "at 8° from a": 11, "along b": "over 50"}, "hole_density_of_states_mass_mₑ": 7.3, "effective_density_of_valence_states_at_300_K_per_cm3": 5e+20, "valence_top_at": "zone-boundary point k = (0, 1, 0)", "distance_to_the_next_valence_band_of_its_spin_eV": 2.07, "distance_to_the_valence_top_of_the_other_spin_eV": 2.16}, "ground_state": {"method": "r²SCAN+U", "program": "dft", "energy_above_hull_meV_per_atom": 24, "magnetic_order": "ferromagnetic", "kind_of_order_is_decided_in_this_method": false}, "notes_on_the_results": {"notes": ["Electrons, whose edge lies at the zone-boundary point k = (0, 1, 0): 8.56 mₑ at 5° from the normal to the bc plane, 62 at 5° from c and 470 along b, with a harmonic mean of 22.2. Their density-of-states mass, that of one band with both spins which would hold as many carriers as all their valleys do, is 10.5 mₑ. At the edge's own wavevector, the next band of its spin lies 0.09 eV higher. Among the states within 0.1 eV of the edge, that vertical distance falls to zero. The other spin's edge lies about 0.74 eV higher.", "Holes, whose edge lies at the zone-boundary point k = (0, 1, 0): 8.55 mₑ at 8° from the normal to the ab plane, 11.0 at 8° from a and 740 along b, with a harmonic mean of 14.4. Their density-of-states mass, that of one band with both spins which would hold as many carriers as all their valleys do, is 7.31 mₑ. At the edge's own wavevector, the next band of its spin lies 2.19 eV lower. Among the states within 0.1 eV of the edge, that vertical distance falls to about 2.07 eV. The other spin's edge lies about 2.16 eV lower.", "The gap of these bands, 1.35 eV, is well under HSE06's, 3.27, but HSE06 can overstate the gaps of such compounds, so either may be the nearer.", "The remaining notes are on the crystal's structure and ground state.", "The magnetic order is undecided, since the lowest states are too close to rank with confidence.", "The gap depends on the order: in r²SCAN+U and on the same k-points, another state, with opposed spins and no net moment, has a gap that is 0.16 eV wider."], "on_the_method": {"known_error": "We have no test on magnets or on bands as narrow as its electrons' and holes', whose masses depend strongly on the functional and the U, and whose real carriers often hop as small polarons."}}, "run_times": {"this_property": ["r²SCAN+U single point with band energies, 4 runs (11 atoms, 216 k-points, spin-polarised): from 22 s (bands at 103 k-points) to 27 s (bands at 320 k-points) on 16 vCPUs (AMD EPYC), summing to 95 s.", "BoltzTraP2, band interpolation and Boltzmann transport (11 atoms, 3 bands, 182 irreducible k-points): 3 s on 4 vCPUs (Intel Xeon).", "Together these used 26 vCPU-minutes."]}}